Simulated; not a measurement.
{"formula": "CaRh3Ge6", "space_group": "Cmcm", "property": "electric field gradients and quadrupole couplings", "method": {"name": "r²SCAN", "program": "dft", "known_error": "In our tests on 74 crystals, 83 quadrupole couplings of various elements lay typically 10% from the measured ones, and within 25% four times in five, though small ones can be far off."}, "notes": ["The gradients are for atoms at rest. Vzz is the tensor's principal value of largest size. A coupling is the size of eQVzz/h, for the isotope's tabulated quadrupole moment Q (Stone, IAEA, INDC(NDS)-0833, 2021). A site's number counts its element's sites in the structure's order."], "caution": "Some of these results are doubtful; see the notes after them.", "values": {"sites": {"Ca": {"Vzz_1e21_V_per_m2": -1.28, "asymmetry": 0.34, "Vzz_axis": "along c", "isotope": "43Ca", "quadrupole_coupling_size_MHz": 1.27, "highest_NQR_line_MHz": 0.268}, "Rh1": {"Vzz_1e21_V_per_m2": -4.03, "asymmetry": 0.56}, "Rh2": {"Vzz_1e21_V_per_m2": -3.57, "asymmetry": 0.37}, "Ge1": {"Vzz_1e21_V_per_m2": -12.4, "asymmetry": 0.76, "isotope": "73Ge", "quadrupole_coupling_size_MHz": 59.0, "highest_NQR_line_MHz": 9.35}, "Ge2": {"Vzz_1e21_V_per_m2": -25.0, "asymmetry": 0.82, "isotope": "73Ge", "quadrupole_coupling_size_MHz": 118, "highest_NQR_line_MHz": 18.6}, "Ge3": {"Vzz_1e21_V_per_m2": -11.1, "asymmetry": 0.86, "isotope": "73Ge", "quadrupole_coupling_size_MHz": 52.4, "highest_NQR_line_MHz": 8.19}, "Ge4": {"Vzz_1e21_V_per_m2": 14.0, "asymmetry": 0.07, "isotope": "73Ge", "quadrupole_coupling_size_MHz": 66.3, "highest_NQR_line_MHz": 11.0}}}, "structure": {"cell": {"a": 7.279, "b": 24.661, "c": 4.049}, "sites": [["Ca", "4c", 0, 0.0864, 0.25], ["Rh", "4c", 0, 0.5386, 0.25], ["Rh", "8g", 0.2021, 0.7093, 0.25], ["Ge", "4c", 0, 0.2519, 0.25], ["Ge", "4c", 0, 0.6325, 0.25], ["Ge", "8g", 0.184, 0.8352, 0.25], ["Ge", "8g", 0.207, 0.4513, 0.25]], "relaxed_in": "r²SCAN", "starting_structure": "a guess, made by putting other elements into a known structure and scaling its cell"}, "ground_state": {"method": "r²SCAN", "program": "dft", "energy_above_hull_meV_per_atom": 113, "magnetic_order": "none"}, "notes_on_the_results": {"notes": ["At Rh1, Rh2, Ge1, Ge2, Ge3 and Ge4, a coarser mesh of k-points may change the gradient by up to a quarter, or by 0.04 × 10²¹ V/m² where it is small.", "Where the asymmetry is near 1, Vzz's sign and axis say little."]}, "run_times": {"this_property": ["r²SCAN single point with electric field gradients, 2 runs (20 atoms): 19 s (240 k-points) and 32 s (528 k-points) on 16 vCPUs."]}}